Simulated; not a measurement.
{"formula": "Tl3Mn2CrS6", "space_group": "C2/m", "property": "relaxed structure and formation energy", "method": {"name": "r²SCAN", "program": "our DFT code", "known_error": "On magnetic metals in our tests, it missed measured formation enthalpies by 0.08 eV per atom and volumes by 2% on average. Its competing phases and elements may have used any of our builds. Put on one zero, their energies agreed within 0.13 meV per atom in nine of ten, but about one magnetic run in fifty ended in another state."}, "notes": ["A learned potential took the relaxation's first steps, and DFT finished it. No distortion of lower symmetry was looked for, except any that an order of spins or orbitals brings, so the crystal may be unstable against one.", "The values with spin–orbit coupling rest on a further run, with no atom moved and the spins started along c. All the others leave it out. In our tests on six compounds, our DFT code and VASP differed by 0.01 eV per atom on average in the coupling's effect on the formation energy.", "The hull is built from a list of measured and predicted phases of these elements, in the same method. Most of those were relaxed by a learned potential and then loosely by DFT, which in a few left the potential's cell as it was.", "In our tests the cohesive energies of 22 transition metals missed by 0.4 eV per atom on average, and a compound carries its elements' errors in proportion.", "Without spin–orbit coupling, which lowers free atoms of Tl, Pb, Bi and Po, the cohesive energy is too high.", "The states at the Fermi level are averaged over about 0.1 eV.", "A label such as Tl1 counts that element's sites, in the structure's order.", "Our list of phases has no other structure of this formula, so none was compared.", "Without a U, r²SCAN can turn an insulating sulfide or selenide with moments into a metal, as r²SCAN did GaV₄S₈ in our tests, though most such metals had no gap in HSE06 either.", "r²SCAN can give a metal moments that are too large, or that the real one lacks, and can choose the wrong order."], "values": {"formation_energy_eV_per_atom": -0.759, "energy_above_hull_meV_per_atom": 22, "cohesive_energy_eV_per_atom": 3.59, "band_gap_eV": 0.0, "states_at_fermi_level_per_eV_per_atom": 0.34, "unenhanced_sommerfeld_coefficient_mJ_per_K2_per_mol_of_atoms": 0.81, "density_g_per_cm3": 6.39, "volume_Å3_per_atom": 20.94, "magnetic_order": "ferromagnetic", "kind_of_order_is_decided_in_this_method": true, "net_moment_μB_per_formula_unit": 11.0, "formation_energy_with_spin_orbit_eV_per_atom": -0.727, "band_gap_with_spin_orbit_eV": 0.0, "states_at_fermi_level_with_spin_orbit_per_eV_per_atom": 0.34, "dimensions_of_bonding": 3, "is_polar": false, "nearest_neighbours_Å": {"Cr–S": 2.44, "Mn–S": 2.46, "Tl–S": 3.15}, "neighbours": {"Tl1": "6 S at 3.16 Å and 6 Tl (4 at 3.63 and 2 at 3.64 Å)", "Tl2": "6 S (2 at 3.15, 2 at 3.16 and 2 at 3.19 Å) and 6 Tl at 3.62 to 3.66 Å", "Mn": "6 S (2 at 2.46, 2 at 2.48 and 2 at 2.49 Å) [MnS₆ octahedron, angles 84 to 95°]", "Cr": "6 S at 2.44 Å [CrS₆ octahedron, angles 85 to 95°]", "S1": "1 Cr at 2.44 Å, 2 Mn at 2.49 Å and 3 Tl (2 at 3.15 and 1 at 3.16 Å)", "S2": "1 Cr at 2.44 Å, 2 Mn at 2.46 and 2.48 Å and 3 Tl (2 at 3.16 and 1 at 3.19 Å)"}, "shortest_distances_of_other_pairs_Å": {"Mn–Cr": 3.62, "Mn–Mn": 3.63}, "lowest_mixture_of_other_formulas": [{"formula": "Tl2MnCr2S6", "space_group": "C2/m", "share_of_atoms": 0.458, "formation_energy_eV_per_atom": -0.844, "structure_is_from": "Alexandria"}, {"formula": "Tl2S", "space_group": "P3", "share_of_atoms": 0.232, "formation_energy_eV_per_atom": -0.436, "structure_is_from": "the Materials Project"}, {"formula": "MnS", "space_group": "F-43m", "share_of_atoms": 0.155, "formation_energy_eV_per_atom": -1.12, "structure_is_from": "the Materials Project"}, {"formula": "TlMn4S8", "space_group": "R-3m", "share_of_atoms": 0.155, "formation_energy_eV_per_atom": -0.769, "structure_is_from": "Alexandria"}], "energy_above_that_mixture_meV_per_atom": 22}, "structure": {"cell": {"a": 6.271, "b": 10.926, "c": 7.624, "beta": 105.82}, "sites": [["Tl", "2a", 0, 0, 0], ["Tl", "4g", 0, 0.3327, 0], ["Mn", "4h", 0, 0.1663, 0.5], ["Cr", "2d", 0, 0.5, 0.5], ["S", "4i", 0.2315, 0, 0.6794], ["S", "8j", 0.2244, 0.3356, 0.6757]], "relaxed_in": "r²SCAN", "before_relaxation": {"source": "a calculated one from the Alexandria database", "space_group": "C2/m", "cell": {"a": 6.133, "b": 10.632, "c": 7.996, "beta": 104.95}, "sites": [["Tl", "2a", 0, 0, 0], ["Tl", "4g", 0, 0.3327, 0], ["Mn", "4h", 0, 0.1667, 0.5], ["Cr", "2d", 0, 0.5, 0.5], ["S", "4i", 0.2232, 0, 0.6686], ["S", "8j", 0.2234, 0.3334, 0.6673]]}}, "notes_on_the_results": {"notes": ["Through its 6 S, each Tl shares edges with 6 Tl, 4 Mn and 2 Cr, and corners with 4 Mn and 2 Cr. Through its 6 S, Mn shares edges with 6 Tl, 3 Mn and 3 Cr, and corners with 6 Tl. Through its 6 S, Cr shares edges with 6 Tl and 6 Mn, and corners with 6 Tl.", "The formation energy is relative to hcp Tl, antiferromagnetic δ-Mn (lower in r²SCAN than its usual form), antiferromagnetic bcc Cr and orthorhombic S₈.", "The MnS in the mixture lies 45 meV per atom below its usual form, which is in space group Fm-3m (COD 9008675)."]}, "run_times": {"relaxation_and_ground_state": ["The learned potential PET-OMat, first guess at the structure, which DFT may not use (12 atoms): 8 s on 4 vCPUs (Intel Xeon).", "Our DFT code, r²SCAN single point (12 atoms, 40 k-points, spin-polarised): 20 s on 4 vCPUs (Intel Xeon).", "Our DFT code, r²SCAN single point, 18 runs (spin-polarised): from 10 s (12 atoms, 160 k-points, light settings) to 35 s (24 atoms, 90 k-points, light settings) on 16 vCPUs, summing to 5.8 min.", "Our DFT code, r²SCAN relaxation, 10 runs (spin-polarised): from 33 s (12 atoms, 180 k-points, 4 steps) to 3.0 min (24 atoms, 90 k-points, 12 steps) on 16 vCPUs, summing to 15 min.", "Our DFT code, r²SCAN single point with band energies, 3 runs (12 atoms, 8×8×8 k-mesh, spin-polarised): from 45 s (bands at 41 k-points) to 56 s (bands at 257 k-points) on 16 vCPUs (Intel Xeon), summing to 2.5 min.", "Our DFT code, r²SCAN single point with density of states (12 atoms, 80 k-points, 640-point k-mesh for the density of states, spin-polarised): 34 s on 16 vCPUs (Intel Xeon).", "Our DFT code, r²SCAN+SOC single point with density of states (12 atoms, 80 k-points, 640-point k-mesh for the density of states): 2.7 min on 16 vCPUs (Intel Xeon).", "Together these used 7.3 vCPU-hours."]}}